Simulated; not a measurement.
{"reaction": "Ru(iPr-amd)2(CO)2 → Ru(iPr-amd)(CO)2 + iPr-amd", "what": "Loss of iPr-amd from dicarbonylbis(N,N'-diisopropylacetamidinato)ruthenium as a radical, in the gas", "ligands": {"iPr-amd": "N,N'-diisopropylacetamidinato", "CO": "carbonyl"}, "about": "Each species is calculated as one uncharged molecule in vacuum, in its lowest form found, whatever its form in a real solid, liquid or vapour. Molecules are chosen to fill series, and some have never been made.", "series": ["Loss of X from Ru(CO)2X2 as a radical, in the gas"], "method": {"program": "The DFT code, in Gaussian basis sets, with all electrons and scalar relativity (X2C).", "structures": "Shapes, conformers and spins were searched with the learned potential OrbMol-v2. The lowest few of each spin were then relaxed in PBE0-D3(BJ), which also gave the harmonic vibrations. That used x2c-TZVPPall on C and H, and the energies' basis on other atoms.", "energies": "Single points on those structures, each with a search for lower electronic states, in x2c-TZVPPall (quadruple zeta from K on) with added diffuse functions, and with no counterpoise correction. Open shells are unrestricted, and so is a singlet where that lowers it. Each species has the spin that is lowest in ωB97M-V, which is the main method. ωB97M(2) is a double hybrid. Its second-order term can fail badly for a partly filled d shell, above all in the first row.", "thermal_terms": "An ideal gas at 1 bar, of rigid rotors with PBE0-D3(BJ)'s unscaled harmonic vibrations. The entropy of modes under about 100 cm⁻¹ is damped by Grimme's formula. Only one conformer counts, so entropies and free energies of floppy molecules are rough. All the methods share these terms, and the spin–orbit shift.", "charges_and_bond_orders": "Intrinsic charges and spin populations come from the DFT code's own form of intrinsic atomic orbitals, and bond orders are Wiberg–Mayer indices in similar orbitals.", "spin_orbit_coupling": "Its shift is that of self-consistent two-component PBE0, in a triple-zeta basis with spin–orbit core potentials on heavy atoms. A light degenerate radical has its first-order lowering instead, and a free F, Cl or Br atom has its hydride's shift plus that lowering (an atom's from the DFT code's built-in PBE atom)."}, "check_against_measurements": "This reaction counts as unchecked, as the check had too few cases like it. On 30 measured transition metals' bond enthalpies (nearly all to F, Cl or methyl, and none of them to Zr or Hf), ωB97M-V is off by a mean of 18 kJ/mol (4.8%), and passes the marks that were set beforehand.", "check_of_the_search": "Of 139 random reactions that were searched again, with 2.5 times the effort and other random starts, 0 of 263 species and 2 of 32 saddles came out over 4 kJ/mol lower. The largest fall in a barrier was 41 kJ/mol (13%). The reaction enthalpies moved by a mean of 0.1 kJ/mol (0.04%). That leaves out 1 whose repeat hadn't ended.", "products_less_reactants": {"enthalpy_at_298_K_kJ_per_mol": {"ωB97M-V": 319.8, "PBE0-D3(BJ)": 302.6, "r²SCAN-D4": 304.8, "ωB97M(2)": 350.2}, "agreement": "The 4 values agree on its sign. They span 48 kJ/mol, or 15% of ωB97M-V's.", "its_parts_kJ_per_mol": {"ωB97M-V electronic energy": 333.0, "spin–orbit shift": -0.5, "PBE0-D3(BJ) zero-point energy": -14.6, "heating to 298 K": 1.8}, "PBE0-D3(BJ)_entropy_at_298_K_J_per_mol_K": 254, "ωB97M-V_Gibbs_energy_at_1_bar_kJ_per_mol": {"298 K": 244, "500 K": 191, "700 K": 139}, "D3(BJ)_dispersion's_part_of_PBE0's_value_kJ_per_mol": 53.8}, "the_broken_bond_in_PBE0-D3(BJ)": {"ligand": "iPr-amd", "binds": "by 2 of its 2 possible donor atoms", "distances_Å": {"Ru–N": [2.091, 2.142]}, "sum_of_those_bonds'_orders": 0.82, "ligand's_intrinsic_charge_e": -0.32, "ligand's_Bader_charge_e": -0.42, "electronic_energy_to_part_the_unrelaxed_fragments_kJ_per_mol": 448, "their_relaxation_afterwards_kJ_per_mol": {"the rest": -94, "the ligand": -39}}, "ceilings_on_the_rate": {"method": "A rough ceiling, as no path was searched: the equilibrium constant, times the rate at which the two products would rejoin if every collision of hard spheres 5 Å across did so, and at most kT/h. A barrier to rejoining, a change of spin or the need to line up makes the real rate lower, perhaps by powers of ten. It's the forward rate alone, in the high-pressure limit, so a small molecule at a reactor's pressure can be far slower, and a surface far faster. The rates aren't checked against measurements, and an error of 10 kJ/mol changes one 8-fold at 300 °C. The methods share their entropies, whose error can be tenfold too, and isn't in the spread.", "200 °C": {"log10_of_the_rate_per_s": {"ωB97M-V": -12.3, "PBE0-D3(BJ)": -10.4, "r²SCAN-D4": -10.6, "ωB97M(2)": -15.7}, "spread_across_methods_in_powers_of_ten": 5.3, "in_ωB97M-V": {"set_by": "the products' parting", "ΔH_kJ_per_mol": 318, "log10_of_the_prefactor_of_exp(−ΔH/RT)_per_s": 22.9}}, "300 °C": {"log10_of_the_rate_per_s": {"ωB97M-V": -6.1, "PBE0-D3(BJ)": -4.6, "r²SCAN-D4": -4.8, "ωB97M(2)": -8.9}, "spread_across_methods_in_powers_of_ten": 4.3, "in_ωB97M-V": {"set_by": "the products' parting", "ΔH_kJ_per_mol": 317, "log10_of_the_prefactor_of_exp(−ΔH/RT)_per_s": 22.8}}, "400 °C": {"log10_of_the_rate_per_s": {"ωB97M-V": -1.8, "PBE0-D3(BJ)": -0.5, "r²SCAN-D4": -0.6, "ωB97M(2)": -4.2}, "spread_across_methods_in_powers_of_ten": 3.7, "in_ωB97M-V": {"set_by": "the products' parting", "ΔH_kJ_per_mol": 316, "log10_of_the_prefactor_of_exp(−ΔH/RT)_per_s": 22.7}}}, "species": [{"species": "Ru(iPr-amd)2(CO)2", "name": "dicarbonylbis(N,N'-diisopropylacetamidinato)ruthenium", "formula": "C18H34N4O2Ru", "spin": "singlet", "spins_tried": ["singlet", "triplet", "quintet"], "starts_relaxed": {"by the learned potential": 62, "by DFT, until clearly higher": 5}, "in_PBE0-D3(BJ)": {"bonds_to_the_centre": [{"ligand": "iPr-amd", "count": 2, "binds": "by 2 of its 2 possible donor atoms", "distances_Å": {"Ru–N": [2.091, 2.142]}, "sum_of_those_bonds'_orders": 0.82, "ligand's_intrinsic_charge_e": -0.32}, {"ligand": "CO", "count": 2, "distances_Å": {"Ru–C": 1.853}, "bond_order": 1.09, "relaxed_force_constant_N_per_m": 330, "ligand's_intrinsic_charge_e": -0.09}], "angles_degrees": {"C–Ru–C": [90], "C–Ru–N": [93, 104, 165], "N–Ru–N": [62, 88, 100, 156]}, "centre's_charge_e": {"intrinsic": 0.81, "Bader": 1.22}, "dipole_moment_D": 3.11, "highest_filled_level_eV": -5.5, "orbital_gap_eV": 5.19, "zero_point_energy_kJ_per_mol": 1333.4, "entropy_at_298_K_J_per_mol_K": 803, "strongest_harmonic_infrared_bands_[cm⁻¹,km/mol]": [[1567, 206], [1607, 686], [2046, 759], [2113, 615], [3130, 301]], "atoms_Å": "Ru 0.000 0.000 0.000; C -2.827 -1.920 -1.624; C -2.744 -1.820 -0.106; C -3.722 -0.783 0.422; N -1.403 -1.517 0.321; C -0.520 -2.402 0.756; C -0.874 -3.810 1.119; N 0.676 -1.858 0.822; C 1.902 -2.516 1.184; C 2.702 -1.655 2.150; C 2.717 -2.844 -0.061; H -2.570 -0.962 -2.080; H -3.837 -2.187 -1.944; H -2.133 -2.671 -2.007; H -3.028 -2.793 0.313; H -4.740 -1.012 0.102; H -3.702 -0.746 1.512; H -3.465 0.208 0.043; H -0.045 -4.322 1.600; H -1.726 -3.823 1.800; H -1.152 -4.376 0.228; H 1.672 -3.460 1.694; H 3.633 -2.152 2.430; H 2.941 -0.700 1.681; H 2.128 -1.451 3.054; H 2.952 -1.927 -0.605; H 3.656 -3.336 0.201; H 2.157 -3.498 -0.731; C 2.019 2.958 -1.223; C 2.640 1.953 -0.260; C 3.558 0.993 -0.999; N 1.626 1.231 0.462; C 1.216 1.510 1.690; C 1.933 2.452 2.605; N 0.116 0.842 1.966; C -0.665 0.929 3.170; C -1.899 1.792 2.942; C -1.052 -0.461 3.653; H 2.790 3.531 -1.742; H 1.418 2.440 -1.973; H 1.366 3.656 -0.694; H 3.249 2.510 0.462; H 4.044 0.306 -0.306; H 2.988 0.403 -1.720; H 4.330 1.538 -1.546; H 1.853 3.477 2.237; H 1.527 2.421 3.612; H 2.993 2.199 2.654; H -0.066 1.399 3.959; H -2.506 1.859 3.848; H -2.514 1.363 2.149; H -1.616 2.802 2.639; H -1.642 -0.966 2.887; H -0.166 -1.065 3.847; H -1.643 -0.400 4.569; C -1.019 1.411 -0.635; O -1.684 2.254 -1.035; C 0.346 -0.544 -1.737; O 0.592 -0.847 -2.813"}}, {"species": "Ru(iPr-amd)(CO)2", "name": "dicarbonyl(N,N'-diisopropylacetamidinato)ruthenium", "formula": "C10H17N2O2Ru", "spin": "doublet", "⟨S²⟩_in_ωB97M-V": 0.755, "spins_tried": ["doublet", "quartet"], "starts_relaxed": {"by the learned potential": 42, "by DFT, until clearly higher": 5}, "in_PBE0-D3(BJ)": {"bonds_to_the_centre": [{"ligand": "iPr-amd", "count": 1, "binds": "by 2 of its 2 possible donor atoms", "distances_Å": {"Ru–N": [2.1, 2.106]}, "sum_of_those_bonds'_orders": 0.79, "ligand's_intrinsic_charge_e": -0.37}, {"ligand": "CO", "count": 2, "distances_Å": {"Ru–C": 1.866}, "bond_order": 1.11, "relaxed_force_constant_N_per_m": 329, "ligand's_intrinsic_charge_e": -0.12}], "angles_degrees": {"C–Ru–C": [89], "C–Ru–N": [105, 165], "N–Ru–N": [62]}, "centre's_charge_e": {"intrinsic": 0.6, "Bader": 0.93}, "centre's_intrinsic_spin_population": 1.06, "dipole_moment_D": 4.59, "highest_filled_level_eV": -5.74, "orbital_gap_eV": 3.13, "zero_point_energy_kJ_per_mol": 686.0, "entropy_at_298_K_J_per_mol_K": 589, "strongest_harmonic_infrared_bands_[cm⁻¹,km/mol]": [[1550, 223], [1577, 237], [2047, 1085], [2118, 783], [3130, 161]], "atoms_Å": "Ru 0.000 0.000 0.000; C 2.383 2.135 2.032; C 2.943 1.048 1.130; C 3.480 1.634 -0.169; N 1.924 0.069 0.854; C 2.045 -1.248 0.896; C 3.205 -2.008 1.454; N 0.971 -1.824 0.374; C 0.655 -3.226 0.476; C 0.065 -3.717 -0.835; C -0.299 -3.482 1.636; H 1.550 2.643 1.542; H 3.146 2.882 2.261; H 2.018 1.712 2.969; H 3.776 0.571 1.658; H 4.246 2.387 0.027; H 3.913 0.855 -0.799; H 2.670 2.109 -0.729; H 3.605 -2.690 0.702; H 4.004 -1.350 1.783; H 2.884 -2.611 2.306; H 1.579 -3.788 0.661; H -0.166 -4.783 -0.784; H -0.860 -3.181 -1.058; H 0.759 -3.549 -1.659; H -1.228 -2.927 1.484; H -0.544 -4.542 1.720; H 0.137 -3.152 2.582; C -0.421 1.781 -0.364; O -0.657 2.874 -0.616; C -1.719 -0.482 -0.541; O -2.784 -0.784 -0.838"}}, {"species": "iPr-amd", "name": "the neutral radical of the N,N'-diisopropylacetamidinato ligand", "formula": "C8H17N2", "smiles": "CC([N]C(C)C)=NC(C)C", "spin": "doublet", "⟨S²⟩_in_ωB97M-V": 0.785}], "run_times": ["search over shapes, conformers and spins, with the learned potential OrbMol-v2, 3 runs (27 to 59 atoms): 97 to 1,757 s each on 4 vCPUs (AMD EPYC).", "PBE0-D3(BJ) relaxations and vibrations, in the DFT code (59 atoms): 2,837 s on 32 vCPUs (AMD EPYC).", "single points in four functionals, with PBE0's charges and bond orders, in the DFT code (59 atoms): 749 s on 32 vCPUs (AMD EPYC).", "PBE0-D3(BJ) relaxations and vibrations, in the DFT code (32 atoms): 2,843 s on 16 vCPUs (AMD EPYC).", "single points in four functionals, with PBE0's charges and bond orders, in the DFT code (32 atoms): 515 s on 16 vCPUs (AMD EPYC).", "PBE0-D3(BJ) relaxations and vibrations, in the DFT code (27 atoms): 157 s on 8 vCPUs (AMD EPYC).", "single points in four functionals, with PBE0's charges and bond orders, in the DFT code (27 atoms): 99 s on 8 vCPUs (AMD EPYC).", "PBE0 single points without and with spin–orbit coupling, in the DFT code (59 atoms): 60 s on 32 vCPUs (AMD EPYC).", "PBE0 single points without and with spin–orbit coupling, in the DFT code (32 atoms): 167 s on 16 vCPUs (AMD EPYC).", "PBE0 single points without and with spin–orbit coupling, in the DFT code (27 atoms): 185 s on 8 vCPUs (AMD EPYC).", "PBE0-D3(BJ) single points of the two unrelaxed fragments, in the DFT code (32 atoms): 41 s on 16 vCPUs (AMD EPYC)."]}